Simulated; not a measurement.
{"formula": "HoIr2Si2", "space_group": "I4/mmm", "property": "orbital make-up of the electronic states", "method": {"name": "r²SCAN, with Löwdin's projections of the states", "program": "our DFT code", "known_error": "In our tests on 61 crystals, our DFT code and VASP agreed within 0.05 eV on a centre and 1 point on a share nine times in ten, but another choice of orbitals often changes a share by 10 to 60% of itself, and typically moves a centre by 0.1 eV, or by 0.3 for an early metal's d and 0.7 for a metal's p."}, "notes": ["Our DFT code projects the states on free atoms' orbitals, made orthogonal by Löwdin's method, and our own script averages over energy, so counts and shares are approximate.", "A shell's centre is the mean energy of the middle 80% of its filled states, over all its element's atoms, and its marks are the means around their 10% and 90% points. Its count includes its share of the bonds, so a formally empty shell has one too.", "Energies are from the Fermi level, and states are counted down to −12 eV, or −17 for Ho 5d and Si 3p. A shell may have gaps between its marks, so its centre is a mean and needn't be a level. Weight in a distant band can pull a mark far out, and the centre too.", "Densities of states are of both spins, and are converged to about 5%, except beside narrow peaks and in dips. Those at the Fermi level are averaged over about 0.1 eV, so beside a steep edge they take in its tail.", "The rest of the states lies in shells that aren't named, such as most elements' outer s, or in no orbital, as between the atoms. Most metals' empty p shells aren't projected on, so their neighbours' counts and shares take in part of that weight.", "The d shell of Ho is wide enough to take in part of the neighbours' states, so its weight in the filled states and at the Fermi level can be too high.", "These states are calculated without spin–orbit coupling, which would split Ir 5d.", "The remaining notes are on the crystal's structure and ground state.", "Ho is calculated as trivalent, with its 4f electrons held in the core, so their moment and levels are left out. Its PAW file is pslibrary's, regenerated with an added f projector that was set by agreement with VASP.", "The ground state's values with spin–orbit coupling are our DFT code's without it, plus the changes that VASP finds in r²SCAN, since our DFT code can't add it with our PAW files that hold 4f electrons in the core."], "caution": "The crystal's structure or ground state is in some doubt; see the notes after the results.", "values": {"filled_shells": {"Ho 5d": {"electrons_per_atom": 2.2, "centre_eV": -3.36, "lower_mark_eV": -8.7, "upper_mark_eV": -0.5}, "Ir 5d": {"electrons_per_atom": 8.1, "centre_eV": -3.89, "lower_mark_eV": -6.6, "upper_mark_eV": -1.7}, "Si 3p": {"electrons_per_atom": 2.8, "centre_eV": -4.75, "lower_mark_eV": -7.8, "upper_mark_eV": -1.6}}, "states_at_the_fermi_level_per_eV_per_atom": 0.35, "mean_states_per_eV_per_atom_in_ranges_from_the_fermi_level": {"−1.5 to 0 eV": 0.37, "−0.3 to 0 eV": 0.3, "0 to 0.3 eV": 0.29, "0 to 1.5 eV": 0.43}, "shares_at_the_fermi_level_percent": {"Ir 5d": 34, "Ho 5d": 31, "Si 3p": 21, "the rest": 13}, "states_at_the_fermi_level_per_eV_per_atom_of_its_element": {"Ho 5d": 0.55, "Ir 5d": 0.3, "Si 3p": 0.19}}, "structure": {"cell": {"a": 4.053, "c": 9.884}, "sites": [["Ho", "2a", 0, 0, 0], ["Ir", "4d", 0, 0.5, 0.25], ["Si", "4e", 0, 0, 0.3785]], "relaxed_in": "r²SCAN", "starting_structure": "a calculated one from the Materials Project"}, "ground_state": {"method": "r²SCAN", "program": "our DFT code", "energy_above_hull_meV_per_atom": 0, "magnetic_order_without_4f_moments": "none"}, "notes_on_the_results": {"notes": ["Within 1.5 eV of the Fermi level the density of states, per eV and atom and averaged over about 0.1 eV, is highest (0.74) at the lower end of that range. Within 1.5 eV of the Fermi level it is lowest (0.25) at +0.30 eV.", "The remaining notes are on the crystal's structure and ground state.", "Learned potentials relaxed some other structures of this formula and put them higher, and DFT didn't calculate them, so one may still be lower."]}, "run_times": {"this_property": ["Our DFT code, r²SCAN single point with density of states (5 atoms, 10×10×10 k-mesh, 18×18×18 k-mesh for the density of states): 34 s on 4 vCPUs (AMD EPYC)."]}}